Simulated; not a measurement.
{"formula": "Ba3Hf2MoO9", "space_group": "C2/m", "property": "magnetic ordering temperature, exchange couplings and magnons", "method": {"name": "r²SCAN+U (U = 2.7 eV on Mo) fit to collinear orders' energies, with a classical Monte Carlo", "program": "The DFT code and UppASD 6.0.2", "known_error": "On oxides and fluorides with a U it was mostly too low, and came within a quarter of the measured ordering temperature for 7 of 9 in our first test but only 1 of 11 in a second, where it gave 0.1 to 2 times the measured one, and it was far too high for a ferromagnetic iodide."}, "notes": ["The couplings are from the energies of collinear orders, with the relaxed crystal held. 15 runs were made, in cells of up to 60 atoms. The k-meshes have 12 to 24 points.", "The magnons are from linear spin-wave theory without anisotropy.", "The Curie–Weiss temperature is much rougher than an ordering temperature, and can have the wrong sign where couplings compete.", "A coupling's neighbours are the number of such pairs that an atom of its first site has, on average.", "With the same couplings, quantum spins S would have mean-field and Curie–Weiss temperatures (S + 1)/S times as large as these classical ones.", "With a U the couplings and magnons may still be too strong. Classical spins order too low, which can hide that in the temperature.", "The values leave out spin–orbit coupling.", "The remaining notes are on the crystal's structure and ground state.", "The gap in r²SCAN+U may be too narrow, but a U on Mo or W can also open a gap in a crystal that is really a metal.", "r²SCAN+U can choose the wrong magnetic order, or give one to a crystal that really has none.", "With a U, an order of the d orbitals can distort a crystal far more than it really does."], "caution": "Some of these results are doubtful; see the notes after them.", "values": {"neel_temperature_K": 51, "mean_field_temperature_K": 93, "curie_weiss_temperature_K": -99, "model_keeps_the_order": true, "magnon_bandwidth_meV": 25, "fastest_magnon_speed_km_per_s": 18, "slowest_magnon_speed_km_per_s": 3.3, "mean_spins_with_what_they_induce_μB": {"Mo": 2.0}, "chief_couplings": [{"pair": "Mo–Mo", "distance_Å": 5.88, "neighbours": 4, "spins": "opposed", "J_meV": -5.88}, {"pair": "Mo–Mo", "distance_Å": 7.19, "neighbours": 2, "spins": "opposed", "J_meV": -0.08}, {"pair": "Mo–Mo", "distance_Å": 9.26, "neighbours": 4, "spins": "opposed", "J_meV": -0.27}, {"pair": "Mo–Mo", "distance_Å": 9.34, "neighbours": 4, "spins": "parallel", "J_meV": -0.21}]}, "structure": {"cell": {"a": 10.204, "b": 5.84, "c": 7.188, "beta": 90.74}, "sites": [["Ba", "2a", 0, 0, 0], ["Ba", "4i", 0.3327, 0, 0.664], ["Hf", "4i", 0.333, 0, 0.1683], ["Mo", "2c", 0, 0, 0.5], ["O", "2b", 0, 0.5, 0], ["O", "4e", 0.25, 0.25, 0], ["O", "4i", 0.1698, 0, 0.3343], ["O", "8j", 0.0798, 0.2457, 0.6643]], "relaxed_in": "r²SCAN+U (U = 2.7 eV on Mo)", "starting_structure": "a calculated one from the Alexandria database"}, "ground_state": {"method": "r²SCAN+U", "program": "dft", "energy_above_hull_meV_per_atom": 5, "magnetic_order": "antiferromagnetic"}, "notes_on_the_results": {"notes": ["They are fitted to E = −Σ J e·e over pairs of unit vectors, so a positive J favours parallel spins. There are 6 couplings, out to 9.3 Å, which take in those of longer bonds. Of the couplings, 2 are too small to tell from none, and taken as none. The fit misses the energies by 0.07 meV per spin, where those energies span 25 meV per spin.", "All of one atom's couplings add up to: Mo +23.9 meV. In such a sum each counts as positive where it favours this order. In the model, parallel spins lie 25 meV per spin above this order, with the structure held.", "In the model this order is stable against every small turn, so no spiral, canting or other order lies lower.", "In one direction its order has next to no stiffness, since its layers or chains are hardly coupled or since couplings cancel, and a lone layer or chain of such spins never quite orders. So the Monte Carlo's figure is only an estimate: the temperature at which the order spreads across the finite sample that was simulated, or across one of its layers. Whether and where the real crystal orders would depend on its anisotropy and on quantum fluctuations, which are left out.", "The remaining notes are on the crystal's structure and ground state.", "The crystal's relaxation began in space group P-3m1 with 15 atoms in the primitive cell, and didn't keep that symmetry."]}, "run_times": {"this_property": ["r²SCAN+U single point, 15 runs (spin-polarised): from 15 s (30 atoms, 24 k-points) to 52 s (60 atoms, 12 k-points) on 16 vCPUs (AMD EPYC), summing to 8.2 min.", "UppASD, classical Heisenberg Monte Carlo temperature scan with the model's ground state and spin waves (2 spins and 14 couplings per cell, supercells of some thousands of spins): 20 s on 16 vCPUs (AMD EPYC).", "Together these used 2.3 vCPU-hours."]}}